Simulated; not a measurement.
{"material": "P6₃22 Ni₃N(0001) on Pm-3m LaZn(111)", "family": "joints between two conductors", "design": {"substrate": "LaZn", "film": "Ni3N", "fit": 1}, "method": "One abrupt interface between two stoichiometric slabs in vacuum, at 0 K, with the film strained to the substrate. Indices are on the axes of each space group's standard setting. Each crystal was relaxed beforehand in r²SCAN+rVV10 in VASP. The learned potential PET-MAD ranked its faces and endings, and with D3 chose the arrangement, and but for magnetic metals and some other magnets set the film's thinning and inner displacements and each slab's far face, which DFT holds as they are. r²SCAN+rVV10 in our DFT code (PAW, 480 eV, dipole correction) relaxed up to 6 Å on each side of the interface, and the same atoms of each slab alone, for up to three pairs of endings. The values are those of the pair with the highest work of separation less the cost of its two cuts, which is the potential's less what the bare slabs gain in DFT.", "check_against_measurements": {"summary": "The works were compared with published values for 30 pairs. The 6 pairs of solid elements, whose values rest on estimated surface energies, were 0.27 J/m² off (root mean square), but the 24 of a metal on a carbide, nitride or boride, mostly measured as liquid drops and then raised by 28% (the median by which the solid metals' calculated surface energies exceed their liquids' measured surface tensions), were 1.3 J/m² too high on average, and their differences hardly beat predicting none (1.15 against 1.26 J/m²). The work functions of 41 faces, nearly all of elements, were 0.31 eV off, and 0.11 eV too low on average. Works between other compounds, and the distance, are unchecked. About a fifth of the library was added after this comparison: most of its magnets, ordered alloys and semimetals, every crystal of over 24 atoms, and those with Pr, Nd or a noble gas.", "properties": {"work of separation": {"bar": "missed, with an error in a change of 1.18 J/m², against a bar of 0.45 and 1.44 for predicting no change", "least_change_taken_as_resolved": "1.45 J/m²"}, "contact potential": {"bar": "missed, with an error in a change of 0.41 eV, against a bar of 0.30 and 0.82 for predicting no change", "least_change_taken_as_resolved": "0.45 eV"}}}, "warnings": ["Nothing tests how far the two crystals would react in time, or whether this interface could be grown. Other faces, endings or oxygen contents can give very different values."], "caution": "Some of these results are doubtful; see the notes after them.", "substrate": {"formula": "LaZn", "space_group": "Pm-3m", "lattice_lengths_A": [3.736, 3.736, 3.736], "face": "(111)", "cells_in_the_ending": 1, "outer_planes_before_relaxing": "La, Zn at 1.1 Å, La at 2.2 Å", "on_the_relaxed_bare_face": "each element's outermost atom lies at a depth of 0.0 Å for La and 0.9 Å for Zn", "bare_work_function_eV": 2.51}, "film": {"formula": "Ni3N", "space_group": "P6_322", "lattice_lengths_A": [4.57, 4.57, 4.228], "face": "(0001)", "cells_in_the_ending": 1, "outer_planes_before_relaxing": "N, Ni₃ at 1.1 Å, N at 2.1 Å", "on_the_relaxed_bare_face": "each element's outermost atom lies at a depth of 0.0 Å for N and 0.9 Å for Ni", "note": "The lattice lengths are the unstrained crystal's, and the bare levels the strained film's.", "bare_work_function_eV": 5.62}, "fit": "4 cells of Ni₃N(0001) on 3 of LaZn(111), with [11-20] along [1-21], in 72.5 Å² and 132 atoms; the film is strained by +0.1% and +0.1% in the plane and +0.0% along its normal", "values": {"work_of_separation_J_per_m2": 3.42, "shortest_distance_across_A": 2.05, "contact_potential_eV": 3.11}, "standard_errors": {"work_of_separation_J_per_m2": 0.01, "contact_potential_eV": 0.52, "shortest_distance_across_A": 0.17}, "definitions": {"work_of_separation_J_per_m2": "The energy to part the interface into two relaxed slabs, with the film still strained.", "shortest_distance_across_A": "The shortest distance between an atom of the substrate and one of the film.", "contact_potential_eV": "The film's work function less the substrate's, on the bare faces that join.", "standard_errors": "Rough allowances for tied endings, a field in a slab, charge in r²SCAN's bands or a semimetal's gap on the k-mesh. They aren't statistical, and leave out the method's own error."}, "search": ["the learned potential PET-MAD, with D3's dispersion, relaxed 64 placings of 4 pairs of endings, and has a work of separation of 3.49 J/m² for this one", "LaZn ends, before relaxing and in one cell of its face, in La, Zn at 1.1 Å, La at 2.2 Å", "Ni₃N ends, before relaxing and in one cell of its face, in N, Ni₃ at 1.1 Å, N at 2.1 Å", "Ni₃N is chiral, and the search may have laid it in either hand"], "other_endings": ["in the same DFT with LaZn ending in Zn, La at 1.1 Å, Zn at 2.2 Å and Ni₃N ending in Ni₃, N at 1.1 Å, Ni₃ at 2.1 Å, which ranks 0.02 J/m² behind: contact potential +2.07 eV and work of separation 3.39 J/m², with a bare work function of 3.23 eV for LaZn, a bare work function of 5.29 eV for Ni₃N and Ni–Zn nearest across (its joined cell's furthest atom, of Zn, moved 1.79 Å; less sure, for a rearranged joined cell)", "in the same DFT with LaZn ending in Zn, La at 1.1 Å, Zn at 2.2 Å, which ranks 0.20 J/m² behind: contact potential +2.39 eV and work of separation 3.20 J/m², with a bare work function of 3.23 eV for LaZn and N–Zn nearest across (its joined cell's furthest atom, of Zn, moved 1.40 Å; less sure, for a rearranged joined cell)", "another pair of endings ties with the first, in this ranking or in the potential's alone, so its values could have come first"], "bonding": "shortest distance across 2.05 Å (N–Zn, the film's atom first); contacts within 1.17 times their covalent radii and 0.7 Å of both atoms' shortest: N–Zn 1.4 per nm² at 2.05 Å, N–La 16.5 per nm² at 2.35–3.22 Å, Ni–Zn 5.5 per nm² at 2.43–2.61 Å, Ni–La 16.5 per nm² at 2.47–3.10 Å", "structure": {"cell_A": [[0.0, 9.152, 0.0], [-7.926, -4.576, 0.0], [0.0, 0.0, 38.4]], "symbols": "Zn La Zn La Zn La Zn La Zn La Zn La Zn La Zn La Zn La Zn La Zn La Zn La Zn La Zn La Zn La Zn La Zn La Zn La Ni Ni Ni N Ni Ni Ni N Ni Ni Ni N Ni Ni Ni N Ni Ni Ni N Ni Ni Ni N Ni Ni Ni N Ni Ni Ni N Ni Ni Ni N Ni Ni Ni N Ni Ni Ni N Ni Ni Ni N Ni Ni Ni N Ni Ni Ni N Ni Ni Ni N Ni Ni Ni N Ni Ni Ni N Ni Ni Ni N Ni Ni Ni N Ni Ni Ni N Ni Ni Ni N Ni Ni Ni N Ni Ni Ni N Ni Ni Ni N", "substrate_atoms": 36, "positions_from_the_learned_potential_A": [[-5.29, 3.04, 7.37], [-2.65, 1.52, 7.92], [-5.29, -0.01, 8.96], [-5.29, 3.05, 10.27], [-2.64, 1.53, 11.18], [-5.28, -0.0, 12.3], [-5.28, 3.05, 13.38], [-2.63, 1.66, 14.49], [-5.43, 0.36, 15.52], [-5.15, 3.57, 16.91], [-2.75, 1.46, 17.64], [-5.58, 0.53, 18.68], [-0.01, 3.04, 7.37], [-5.29, 6.09, 7.92], [-0.01, 9.14, 8.96], [-0.01, 3.05, 10.27], [-5.28, -3.05, 11.18], [-7.93, 4.58, 12.3], [-7.93, -1.53, 13.38], [-5.36, -3.07, 14.33], [-0.17, 8.89, 15.56], [-7.61, -2.01, 16.93], [-5.09, -2.9, 18.57], [-0.59, 8.52, 18.77], [-2.65, 7.62, 7.37], [-0.01, 6.09, 7.92], [-2.65, 4.57, 8.96], [-2.65, -1.53, 10.27], [-0.0, 6.1, 11.18], [-2.64, 4.58, 12.3], [-2.64, 7.63, 13.38], [-7.87, 1.48, 14.21], [-2.39, 4.69, 15.5], [-3.16, -1.5, 16.58], [-0.0, 6.14, 16.98], [-1.92, 4.45, 18.65], [-5.44, -1.26, 31.03], [-0.28, 7.92, 31.03], [-6.8, 1.16, 31.03], [-6.82, -0.44, 30.21], [-6.8, 2.61, 29.02], [-0.22, 4.89, 29.02], [-5.5, 0.34, 29.02], [-0.21, 6.42, 27.99], [-5.5, -1.23, 26.93], [-0.23, 7.96, 26.94], [-6.79, 1.1, 26.93], [-6.82, -0.44, 25.89], [-6.8, 2.62, 24.79], [-0.23, 4.88, 24.83], [-5.5, 0.38, 24.85], [-0.21, 6.42, 23.73], [-5.53, -1.39, 22.95], [-0.31, 7.95, 22.64], [-6.77, 1.01, 22.79], [-6.67, -0.73, 21.69], [-6.84, 2.4, 20.73], [-7.88, 0.2, 20.74], [-5.15, 0.02, 21.04], [-0.03, 6.12, 19.41], [-1.48, 5.61, 31.03], [-4.25, 1.06, 31.03], [-2.83, -1.13, 31.03], [-2.85, 6.42, 30.21], [-2.84, 0.32, 29.02], [-4.18, -1.98, 29.02], [-1.54, 7.2, 29.02], [-4.18, -0.44, 27.99], [-1.53, 5.64, 26.93], [-4.2, 1.1, 26.94], [-2.83, -1.19, 26.93], [-2.85, 6.42, 25.89], [-2.83, 0.31, 24.83], [-4.18, -1.93, 24.88], [-1.55, 7.2, 24.79], [-4.19, -0.4, 23.78], [-1.55, 5.59, 22.77], [-4.16, 1.21, 22.79], [-2.95, -1.09, 22.57], [-3.02, 6.55, 21.52], [-2.88, 0.64, 20.3], [-3.53, -1.63, 19.92], [-1.44, 6.58, 20.61], [-3.09, -0.31, 18.63], [-1.48, 1.03, 31.03], [-4.25, 5.64, 31.03], [-2.83, 3.44, 31.03], [-2.85, 1.85, 30.21], [-2.84, 4.89, 29.02], [-4.18, 2.6, 29.02], [-1.54, 2.62, 29.02], [-4.18, 4.14, 27.99], [-1.53, 1.06, 26.93], [-4.2, 5.67, 26.94], [-2.83, 3.39, 26.93], [-2.85, 1.85, 25.89], [-2.82, 4.87, 24.85], [-4.19, 2.63, 24.84], [-1.55, 2.64, 24.82], [-4.19, 4.16, 23.76], [-1.6, 1.1, 22.71], [-4.12, 5.75, 22.84], [-2.87, 3.47, 22.63], [-2.91, 1.94, 21.59], [-3.61, 5.15, 20.55], [-4.19, 2.7, 20.41], [-1.49, 2.68, 20.62], [-4.34, 4.12, 19.12], [-5.44, 3.32, 31.03], [-0.28, 3.35, 31.03], [-6.8, -3.42, 31.03], [-6.82, 4.13, 30.21], [-6.8, -1.97, 29.02], [-0.22, 0.31, 29.02], [-5.5, 4.91, 29.02], [-0.21, 1.85, 27.99], [-5.5, 3.35, 26.93], [-0.23, 3.39, 26.94], [-6.79, -3.48, 26.93], [-6.82, 4.13, 25.89], [-6.85, -2.01, 24.88], [-0.28, 0.27, 24.85], [-5.48, 4.93, 24.85], [-0.25, 1.79, 23.79], [-5.49, 3.42, 22.63], [-0.2, 3.3, 22.71], [-6.78, -3.59, 22.85], [-6.89, 4.12, 21.58], [-6.72, -1.83, 20.1], [-0.08, 0.81, 20.78], [-5.88, 4.5, 20.07], [-0.33, 2.09, 19.24]], "relaxed_positions_A": [[-5.29, 3.04, 7.37], [-2.65, 1.52, 7.92], [-5.29, -0.01, 8.96], [-5.29, 3.05, 10.27], [-2.64, 1.53, 11.18], [-5.28, 0.0, 12.3], [-5.28, 3.05, 13.38], [-2.64, 1.59, 14.48], [-5.44, 0.26, 15.47], [-5.13, 3.51, 16.89], [-2.77, 1.45, 17.59], [-5.63, 0.62, 18.65], [-0.01, 3.04, 7.37], [-5.29, 6.09, 7.92], [-0.01, 9.14, 8.96], [-0.01, 3.05, 10.27], [-5.28, -3.05, 11.18], [-7.93, 4.58, 12.3], [-7.93, -1.53, 13.38], [-5.31, -3.01, 14.43], [-0.22, 8.86, 15.55], [-7.7, -2.04, 16.92], [-5.21, -2.94, 18.6], [-0.66, 8.52, 18.89], [-2.65, 7.62, 7.37], [-0.01, 6.09, 7.92], [-2.65, 4.57, 8.96], [-2.65, -1.53, 10.27], [-0.0, 6.1, 11.18], [-2.64, 4.58, 12.3], [-2.64, 7.63, 13.38], [-7.94, 1.47, 14.23], [-2.42, 4.67, 15.49], [-3.14, -1.51, 16.67], [-0.08, 6.19, 17.0], [-1.91, 4.44, 18.73], [-5.37, -1.29, 31.1], [-0.21, 7.89, 31.1], [-6.73, 1.12, 31.1], [-6.75, -0.48, 30.28], [-6.73, 2.57, 29.09], [-0.15, 4.85, 29.09], [-5.43, 0.3, 29.09], [-0.14, 6.39, 28.05], [-5.43, -1.27, 27.0], [-0.16, 7.93, 27.0], [-6.72, 1.06, 27.0], [-6.75, -0.48, 25.96], [-6.73, 2.59, 24.86], [-0.16, 4.85, 24.93], [-5.41, 0.32, 24.93], [-0.15, 6.4, 23.82], [-5.46, -1.36, 22.96], [-0.25, 7.92, 22.71], [-6.7, 0.99, 22.91], [-6.66, -0.79, 21.69], [-6.83, 2.31, 20.86], [-7.97, 0.22, 20.91], [-5.25, 0.14, 21.04], [-0.18, 6.15, 19.64], [-1.41, 5.57, 31.1], [-4.18, 1.02, 31.1], [-2.77, -1.17, 31.1], [-2.78, 6.38, 30.28], [-2.77, 0.28, 29.09], [-4.11, -2.02, 29.09], [-1.47, 7.16, 29.09], [-4.11, -0.48, 28.05], [-1.46, 5.6, 27.0], [-4.13, 1.06, 27.0], [-2.76, -1.23, 27.0], [-2.78, 6.39, 25.96], [-2.76, 0.28, 24.89], [-4.11, -1.98, 24.93], [-1.49, 7.17, 24.86], [-4.09, -0.46, 23.84], [-1.42, 5.5, 22.9], [-4.1, 1.15, 22.81], [-2.84, -1.16, 22.64], [-3.35, 6.67, 21.47], [-2.91, 0.63, 20.37], [-3.69, -1.57, 19.92], [-1.66, 6.59, 20.79], [-3.17, -0.25, 18.66], [-1.41, 0.99, 31.1], [-4.18, 5.6, 31.1], [-2.77, 3.41, 31.1], [-2.78, 1.81, 30.28], [-2.77, 4.86, 29.09], [-4.11, 2.56, 29.09], [-1.47, 2.59, 29.09], [-4.11, 4.1, 28.05], [-1.46, 1.02, 27.0], [-4.13, 5.64, 27.0], [-2.76, 3.35, 27.0], [-2.78, 1.81, 25.96], [-2.77, 4.85, 24.92], [-4.12, 2.59, 24.89], [-1.49, 2.6, 24.88], [-4.12, 4.11, 23.8], [-1.53, 1.05, 22.75], [-4.05, 5.71, 22.88], [-2.77, 3.43, 22.72], [-2.85, 1.92, 21.65], [-3.76, 5.2, 20.52], [-4.07, 2.73, 20.46], [-1.45, 2.6, 20.67], [-4.34, 4.06, 19.07], [-5.37, 3.28, 31.1], [-0.21, 3.31, 31.1], [-6.73, -3.46, 31.1], [-6.75, 4.1, 30.28], [-6.73, -2.01, 29.09], [-0.15, 0.27, 29.09], [-5.43, 4.87, 29.09], [-0.14, 1.81, 28.05], [-5.43, 3.31, 27.0], [-0.16, 3.35, 27.0], [-6.72, -3.52, 27.0], [-6.75, 4.1, 25.96], [-6.77, -2.05, 24.94], [-0.2, 0.23, 24.92], [-5.42, 4.87, 24.92], [-0.18, 1.74, 23.86], [-5.41, 3.4, 22.64], [-0.11, 3.23, 22.78], [-6.73, -3.65, 22.92], [-6.82, 4.08, 21.58], [-6.8, -1.66, 20.01], [0.11, 0.87, 20.78], [-5.89, 4.27, 19.99], [-0.35, 2.12, 19.19]], "largest_force_eV_per_A": 0.045}, "notes_on_the_results": {"warnings": ["The joined cell has rearranged, moving an atom of N in Ni₃N by 1.4 Å, and another search could end elsewhere.", "The crystals have begun to react or mix, and the values include that. These atoms have lost at least half of their shortest bonds to their own crystal, and are bonded to the other: 1 Ni of Ni₃N (from N to La)."]}, "run_times": ["structure search with the learned potential PET-MAD and D3 (132 atoms): 272 s on 16 vCPUs (AMD EPYC).", "r²SCAN+rVV10 relaxation of a slab in our DFT code, 7 runs (36 to 132 atoms): 43 to 706 s each on 16 vCPUs (Intel Xeon).", "r²SCAN+rVV10 single point of a slab in our DFT code, 7 runs (36 to 132 atoms): 80 to 508 s each on 16 vCPUs (Intel Xeon)."]}